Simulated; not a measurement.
{"formula": "Sr3Pd3Al2", "space_group": "Pnma", "property": "relaxed structure and formation energy", "method": {"name": "r²SCAN", "program": "dft", "known_error": "On alloys and other crystals with few anions or none in our tests, it missed measured formation enthalpies by 0.05 eV per atom and volumes by 1.5% on average. Its competing phases and elements may have used any of our builds. Put on one zero, their energies agreed within 0.13 meV per atom in nine of ten, but about one magnetic run in fifty ended in another state."}, "notes": ["The hull is built from a list of measured and predicted phases of these elements, in the same method. Most of those were relaxed by a learned potential and then loosely by DFT, which in a few left the potential's cell as it was.", "In our tests the cohesive energies of 22 transition metals missed by 0.4 eV per atom on average, and a compound carries its elements' errors in proportion.", "The states at the Fermi level are averaged over about 0.1 eV.", "A label such as Sr1 counts that element's sites, in the structure's order.", "The formation energy is relative to fcc Sr (ferromagnetic in r²SCAN, unlike the real metal; the moments lower that metal by about 8 meV per Sr atom), fcc Pd (ferromagnetic in r²SCAN, unlike the real metal; the moments lower that metal by about 10 meV per Pd atom) and fcc Al.", "Our list of phases has no other structure of this formula, so none was compared."], "structure": {"cell": {"a": 8.155, "b": 15.158, "c": 6.493}, "sites": [["Sr", "4c", 0.1499, 0.25, 0.113], ["Sr", "8d", 0.0067, 0.107, 0.6481], ["Pd", "4c", 0.3039, 0.25, 0.5432], ["Pd", "8d", 0.1474, 0.043, 0.1028], ["Al", "8d", 0.1494, 0.5904, 0.8697]], "relaxed_in": "r²SCAN", "before_relaxation": {"source": "a calculated one from the Alexandria database", "space_group": "Pnma", "cell": {"a": 8.225, "b": 15.296, "c": 6.447}, "sites": [["Sr", "4c", 0.1583, 0.25, 0.1108], ["Sr", "8d", 0.0146, 0.1073, 0.6452], ["Pd", "4c", 0.3106, 0.25, 0.5475], ["Pd", "8d", 0.1537, 0.0421, 0.1039], ["Al", "8d", 0.1414, 0.5925, 0.8708]]}}, "values": {"formation_energy_eV_per_atom": -0.68, "energy_above_hull_meV_per_atom": 8, "cohesive_energy_eV_per_atom": 3.79, "band_gap_eV": 0.0, "states_at_fermi_level_per_eV_per_atom": 0.38, "unenhanced_sommerfeld_coefficient_mJ_per_K2_per_mol_of_atoms": 0.9, "density_g_per_cm3": 5.26, "volume_Å3_per_atom": 25.08, "magnetic_order": "none", "dimensions_of_bonding": 3, "is_polar": false, "nearest_neighbours_Å": {"Pd–Al": 2.5, "Sr–Pd": 3.0}, "neighbours": {"Sr1": "4 Pd (1 at 3.00, 1 at 3.06 and 2 at 3.14 Å), 4 Al (2 at 3.36 and 2 at 3.44 Å) and 4 Sr (2 at 3.90 and 2 at 4.00 Å) [1 more Pd at 3.91 Å]", "Sr2": "7 Pd at 3.06 to 3.85 Å, 4 Al at 3.35 to 3.60 Å and 3 Sr (1 at 3.77, 1 at 3.90 and 1 at 4.00 Å)", "Pd1": "2 Al at 2.70 Å (128° apart) and 6 Sr at 3.00 to 3.38 Å", "Pd2": "3 Al (1 at 2.50 and 2 at 2.53 Å), 1 Pd at 3.04 Å and 5 Sr at 3.06 to 3.64 Å", "Al": "4 Pd (1 at 2.50, 2 at 2.53 and 1 at 2.70 Å) and 6 Sr at 3.35 to 3.60 Å"}, "lowest_mixture_of_other_formulas": [{"formula": "Sr2Pd2Al", "space_group": "C2/c", "share_of_atoms": 0.833, "formation_energy_eV_per_atom": -0.692, "structure_is_by_analogy": true}, {"formula": "SrPdAl2", "space_group": "Cmcm", "share_of_atoms": 0.167, "formation_energy_eV_per_atom": -0.665, "structure_is_by_analogy": true}], "energy_above_that_mixture_meV_per_atom": 8}, "notes_on_the_results": {"notes": ["DFT reaches this structure both by itself and after a learned potential has taken the relaxation's first steps. No distortion of lower symmetry was looked for, except any that an order of spins or orbitals brings, so the crystal may be unstable against one.", "The Sr₂Pd₂Al in the mixture lies 5 meV per atom below a measured form, which is in space group Fdd2 (COD 1561386).", "No lower state came from starting with parallel spins."]}, "run_times": {"relaxation_and_ground_state": ["The learned potential PET-MAD, first guess at the structure, which DFT may not use (32 atoms): 14 s on 4 vCPUs (Intel Xeon).", "r²SCAN single point, 2 runs (32 atoms, 12 k-points, spin-polarised): 81 to 93 s each on 4 vCPUs (Intel Xeon).", "r²SCAN single point, 4 runs (32 atoms): from 19 s (48 k-points, light settings) to 46 s (48 k-points, spin-polarised, light settings) on 16 vCPUs (Intel Xeon), summing to 2.5 min.", "r²SCAN relaxation, 2 runs (32 atoms): 20 s (24 k-points, 4 steps) and 40 s (48 k-points, 6 steps) on 16 vCPUs (Intel Xeon).", "r²SCAN single point with band energies (32 atoms, 60 k-points, bands at 86 k-points): 74 s on 16 vCPUs (Intel Xeon).", "Together these used 88 vCPU-minutes."]}}